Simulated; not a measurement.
{"formula": "BaAg2SnTe3S", "space_group": "P1", "property": "band gap", "method": {"name": "HSE06, without phonons or spin–orbit coupling, but for the values that name the coupling", "program": "dft", "known_error": "In our tests on 80 compounds of Cu or Ag, HSE06 missed the measured gap by 0.35 eV on average, and was usually too narrow."}, "notes": ["The change that spin–orbit coupling makes to the gap is from HSE06 made self-consistent with it.", "Coordinates of k are in the reciprocal axes of the conventional cell."], "caution": "The crystal's structure or ground state is in some doubt; see the notes after the results.", "structure": {"cell": {"a": 6.912, "b": 6.779, "c": 6.979, "alpha": 109.98, "beta": 116.33, "gamma": 101.41}, "sites": [["Ag", "1a", 0, 0, 0], ["Ag", "1a", 0.3973, 0.4236, 0.1757], ["Ba", "1a", 0.1576, 0.7306, 0.502], ["Sn", "1a", 0.7132, 0.1859, 0.5116], ["Te", "1a", 0.0961, 0.5794, 0.9205], ["Te", "1a", 0.3243, 0.2535, 0.4969], ["Te", "1a", 0.6582, 0.1785, 0.0923], ["S", "1a", 0.7365, 0.8468, 0.5468]], "relaxed_in": "r²SCAN+rVV10", "starting_structure": "a calculated one from the Open Quantum Materials Database"}, "values": {"band_gap_eV": 0.78, "gap_type": "direct", "valence_top_at": "zone-boundary point k = (0.5, 0.5, −0.5)", "conduction_bottom_at": "zone-boundary point k = (0.5, 0.5, −0.5)", "least_direct_gap_eV": 0.78, "band_gap_with_spin_orbit_eV": 0.79, "least_direct_gap_with_spin_orbit_eV": 0.79}, "ground_state": {"method": "r²SCAN+rVV10", "program": "dft", "energy_above_hull_meV_per_atom": 55, "band_gap_eV": 0.33, "band_gap_with_spin_orbit_eV": 0.35, "magnetic_order": "none"}, "notes_on_the_results": {"notes": ["The coupling changes the ground state's gap, and its direct gaps on average, by so little that the bands are taken not to be inverted by it.", "The remaining notes are on the crystal's structure and ground state.", "The crystal's relaxation moved far from the starting structure."]}, "run_times": {"this_property": ["HSE06 single point with band energies, 3 runs (8 atoms): from 29 s (3×3×3 k-mesh, bands at 3 k-points) to 1.7 min (4×4×4 k-mesh, bands at 2 k-points) on 16 vCPUs (AMD EPYC), summing to 2.9 min.", "HSE06 single point, 3 runs (8 atoms): from 83 s (3×3×3 k-mesh) to 3.7 min (4×4×4 k-mesh) on 16 vCPUs (AMD EPYC), summing to 7.4 min.", "HSE06+SOC single point with band energies (8 atoms, 48 k-points, bands at 2 k-points): 3.7 min on 32 vCPUs (AMD EPYC).", "Together these used 4.7 vCPU-hours."]}}